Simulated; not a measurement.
{"material": "amorphous SiO₂/largely crystalline HfO₂ with an oxide layer of 75% Ge and 25% Ta", "family": "dipole layers between amorphous silica and largely crystalline hafnia", "design": {"dopant": "Ta", "codopant": "Ge", "share": 75}, "added_cations_1e14_per_cm2": {"Ge": 5.44, "Ta": 1.81}, "method": "Learned potentials made this structure. NEP89 quenched the two films, and PET-MAD relaxed them, and then, with every mass set to 25 u, melted the middle of the stack at 5000 K, held it at 3200 K for 4.5 ps, cooled it to 1400 K in 9 ps and then to 100 K, and relaxed it. r²SCAN at 500 eV (PAW, Γ point, dipole correction) then relaxed it for up to 12 steps, towards 0.12 eV/Å. Atoms tagged 0 stayed where the potentials put them, and those tagged 2 moved as one body. The undoped stacks' and crystalline oxides' values were calculated beforehand in the DFT code, with the same PAW files. A threshold shift is the vacuum step of a blank, which is the same stack with a layer of HfO₂, less this stack's.", "check_against_measurements": "This method missed its check: for six elements, differences between mean shifts were 0.32 V off, where 0.25 was allowed and predicting no change gives 0.44. That supports a large change's direction, and not its size. The other quantities are unchecked. No measured shift was compared for Ge.", "limits": "There is no silicon channel, gate metal or fixed charge, and the layer was put at the interface by hand. The potentials have no explicit long-range electrostatics. PET-MAD's energies favour large dipoles more than r²SCAN's do, so it probably exaggerates differences between layers. The slab's free faces can set its gap. The melt's height is fixed by an assumed volume for each oxide, which the added thickness mostly repeats.", "note": "This is one small glass. Its step scatters from glass to glass by 0.6 to 1.2 V, depending on the layer, so only the mean of many is a prediction. A state's shares are as the DFT code divides it among the atoms, and another division would give other shares.", "zero_of_the_shifts": "The blank only adds HfO₂ to HfO₂, which should shift nothing, yet its vacuum step lies 0.26 ± 0.05 V from that of the stack with no layer, for an unknown cause. So the zero of these shifts is unsure by about that much, and those from the blank were mostly more negative than the measured ones. This layer's mean shift is negative from the blank and positive from the stack with no layer, so the calculation doesn't show which way it moves a threshold.", "threshold_shift_of_all_cells_V": {"mean": -0.209, "standard_error": 0.072, "cells": 126, "mean_from_the_stack_with_no_layer": 0.06}, "r2SCAN": {"vacuum_step_hafnia_less_silica_eV": -1.27, "slab_gap_eV": 3.797, "highest_filled_state_shares": {"O": 0.94, "Si": 0.0, "Hf": 0.05, "Ge": 0.0, "Ta": 0.0}, "lowest_empty_state_shares": {"O": 0.58, "Si": 0.01, "Hf": 0.14, "Ge": 0.24, "Ta": 0.04}, "threshold_shift_V": -0.153, "largest_force_left_eV_per_angstrom": 0.098, "dopants": {"Ge": {"effective_coordination_number": 4.02, "oxygen_bond_angstrom": 1.765, "share_of_its_oxygens_on_Si": 0.2, "share_of_its_oxygens_on_Hf": 0.45}, "Ta": {"effective_coordination_number": 4.73, "oxygen_bond_angstrom": 1.921, "share_of_its_oxygens_on_Si": 0.3, "share_of_its_oxygens_on_Hf": 0.4}}, "Si_O_Si_bridges": 44, "oxygens_on_one_Si": 8, "O_O_bonds": 0}, "structure_from_the_learned_potentials": {"cell_angstrom": [10.5, 10.5, 29.0], "elements": "O O Si O O O O O O Si Si O Si Si Si O O O Si O O O Si O O O Si Si O O Si O O O Si O Si O O Si O O O O O Si O Si O Si Si O O Si Si Si O O O O O Si O O O O Si Si O O O O Hf Hf O Hf O O Hf O Hf O O Hf Hf O Hf O Hf O O O O O O Hf O O O O O Hf O Hf O O Hf Hf O O Hf O O O O O O O O O Hf O O O O Hf O O Hf Hf Hf O O Hf O Hf Hf O O O O O Hf O O Ge Ge O O Ge O O O O O O O O Ge Ge Ta O Ge O O Ta O O O", "tags": "1000010001111101010001000001111010010001110111011001110010010001001010101112121211112221212222111111221111212121222121221211221211112222222211221111111111111111111111111", "positions_angstrom": [[5.281, 4.712, 9.978], [2.27, 1.735, 8.228], [4.449, 5.534, 6.03], [8.019, 7.15, 5.037], [8.524, 3.012, 6.262], [10.108, 5.402, 10.209], [5.318, 6.712, 5.289], [0.569, 9.319, 8.478], [6.514, 10.289, 7.528], [2.728, 0.698, 9.436], [1.78, 8.937, 11.1], [5.632, 8.657, 9.407], [7.713, 1.276, 14.018], [0.63, 2.929, 12.321], [6.81, 8.898, 8.345], [7.793, 2.722, 13.298], [5.598, 1.404, 5.665], [8.324, 9.04, 8.979], [6.651, 0.181, 5.93], [6.735, 7.722, 7.235], [9.37, 0.597, 7.681], [3.968, 8.984, 17.52], [8.494, 4.187, 7.375], [1.124, 5.967, 8.153], [9.398, 8.479, 6.728], [2.342, 7.92, 7.006], [1.857, 1.486, 6.64], [9.644, 3.834, 10.016], [3.963, 1.338, 10.234], [1.612, 6.082, 12.902], [7.168, 3.269, 11.912], [7.057, 4.287, 8.075], [4.068, 5.259, 12.283], [2.818, 5.676, 5.936], [5.484, 4.293, 8.42], [2.138, 3.528, 12.377], [4.62, 2.615, 6.162], [8.17, 0.663, 5.493], [8.886, 5.684, 6.958], [4.988, 8.57, 10.895], [0.912, 9.09, 12.499], [5.604, 7.134, 11.395], [1.88, 10.378, 6.408], [3.365, 8.503, 11.147], [0.212, 2.853, 10.745], [0.992, 6.157, 9.763], [4.791, 5.529, 7.625], [2.52, 5.056, 11.996], [6.059, 2.149, 11.474], [1.972, 9.331, 7.641], [1.638, 6.504, 6.686], [8.218, 3.48, 10.698], [0.524, 1.522, 13.054], [5.394, 5.517, 11.408], [9.27, 1.555, 6.358], [6.573, 7.714, 5.616], [1.057, 7.687, 10.322], [0.367, 1.914, 6.081], [4.869, 4.063, 5.43], [3.876, 1.219, 12.844], [4.868, 2.918, 7.764], [9.285, 6.987, 6.076], [3.149, 9.836, 8.633], [6.572, 4.75, 12.212], [9.59, 3.572, 8.403], [6.321, 9.27, 5.143], [4.877, 1.045, 11.545], [9.541, 9.507, 7.984], [1.716, 0.0, 10.543], [3.066, 2.214, 5.843], [2.233, 5.356, 10.431], [0.346, 6.641, 5.685], [5.183, 3.797, 19.982], [8.569, 4.118, 19.775], [10.322, 0.626, 20.211], [3.252, 0.701, 22.425], [6.734, 0.114, 20.084], [8.502, 9.793, 21.947], [5.037, 10.259, 18.99], [6.75, 7.388, 23.96], [10.182, 1.922, 18.189], [3.597, 1.412, 15.854], [1.086, 5.388, 18.178], [8.234, 9.973, 16.414], [10.251, 5.949, 22.437], [3.248, 4.575, 23.91], [8.505, 3.284, 23.533], [5.188, 8.162, 19.573], [5.003, 8.536, 23.531], [5.67, 6.82, 17.454], [1.503, 7.065, 22.144], [5.0, 1.82, 22.14], [5.002, 7.067, 22.142], [3.25, 9.825, 23.893], [5.231, 4.328, 17.973], [8.637, 9.92, 19.858], [1.615, 10.495, 14.889], [8.156, 8.377, 18.671], [6.279, 9.92, 17.118], [8.442, 5.802, 18.66], [10.25, 7.387, 23.959], [3.252, 5.948, 22.437], [3.314, 0.004, 20.114], [1.711, 4.354, 19.929], [9.826, 7.178, 16.786], [8.619, 3.016, 18.119], [6.751, 5.951, 22.434], [5.286, 8.477, 16.032], [10.256, 2.134, 23.953], [8.708, 0.254, 13.208], [8.502, 8.539, 23.531], [6.53, 5.567, 20.347], [8.507, 4.543, 21.954], [1.506, 1.819, 22.135], [1.497, 9.79, 21.946], [6.918, 3.005, 20.217], [6.754, 9.831, 23.903], [10.224, 8.594, 20.022], [5.007, 9.792, 21.947], [10.256, 4.577, 23.911], [1.452, 9.828, 19.728], [3.252, 2.131, 23.96], [5.08, 3.585, 15.593], [0.062, 3.193, 19.737], [4.997, 4.541, 21.954], [5.001, 3.284, 23.535], [10.352, 5.708, 20.361], [6.752, 4.578, 23.905], [3.564, 7.237, 18.587], [6.796, 7.02, 19.056], [10.193, 6.989, 18.76], [3.242, 5.883, 20.134], [8.5, 7.068, 22.142], [10.254, 0.7, 22.427], [6.752, 2.137, 23.956], [1.502, 8.534, 23.531], [6.752, 0.702, 22.428], [3.254, 7.385, 23.963], [10.251, 9.829, 23.902], [8.503, 1.819, 22.14], [6.154, 0.822, 14.164], [4.856, 1.711, 18.296], [1.504, 3.283, 23.533], [1.502, 4.539, 21.951], [3.257, 3.174, 20.095], [0.292, 5.462, 13.868], [4.423, 0.624, 14.381], [1.76, 8.009, 18.83], [0.551, 2.176, 16.399], [4.379, 2.844, 17.067], [7.578, 5.427, 15.867], [1.535, 0.399, 17.956], [10.182, 4.053, 13.049], [5.439, 10.001, 11.562], [4.316, 9.429, 14.632], [2.7, 3.452, 17.269], [8.203, 1.23, 15.558], [9.475, 6.579, 14.068], [8.635, 6.855, 15.582], [1.82, 0.984, 16.288], [0.064, 10.275, 13.709], [9.772, 9.45, 15.204], [2.011, 5.001, 16.736], [5.198, 6.62, 14.973], [3.335, 6.132, 16.838], [5.728, 5.32, 16.122], [0.989, 4.912, 15.371], [7.432, 8.173, 15.593], [9.124, 0.197, 18.02]]}, "structure_after_r2SCAN": {"cell_angstrom": [10.5, 10.5, 29.0], "elements": "O O Si O O O O O O Si Si O Si Si Si O O O Si O O O Si O O O Si Si O O Si O O O Si O Si O O Si O O O O O Si O Si O Si Si O O Si Si Si O O O O O Si O O O O Si Si O O O O Hf Hf O Hf O O Hf O Hf O O Hf Hf O Hf O Hf O O O O O O Hf O O O O O Hf O Hf O O Hf Hf O O Hf O O O O O O O O O Hf O O O O Hf O O Hf Hf Hf O O Hf O Hf Hf O O O O O Hf O O Ge Ge O O Ge O O O O O O O O Ge Ge Ta O Ge O O Ta O O O", "tags": "1000010001111101010001000001111010010001110111011001110010010001001010101112121211112221212222111111221111212121222121221211221211112222222211221111111111111111111111111", "positions_angstrom": [[5.348, 4.677, 9.985], [2.27, 1.735, 8.228], [4.449, 5.534, 6.03], [8.019, 7.15, 5.037], [8.524, 3.012, 6.262], [10.28, 5.305, 10.269], [5.318, 6.712, 5.289], [0.569, 9.319, 8.478], [6.514, 10.289, 7.528], [2.765, 0.694, 9.446], [1.917, 8.868, 11.071], [5.636, 8.611, 9.382], [8.045, 1.162, 14.004], [0.884, 2.789, 12.254], [6.81, 8.898, 8.345], [7.982, 2.601, 13.259], [5.598, 1.404, 5.665], [8.32, 9.045, 8.977], [6.651, 0.181, 5.93], [6.735, 7.722, 7.235], [9.37, 0.597, 7.681], [4.506, 8.68, 17.516], [8.494, 4.187, 7.375], [1.124, 5.967, 8.153], [9.398, 8.479, 6.728], [2.342, 7.92, 7.006], [1.857, 1.486, 6.64], [9.766, 3.763, 10.017], [4.022, 1.277, 10.271], [1.8, 5.94, 12.83], [7.311, 3.174, 11.906], [7.057, 4.287, 8.075], [4.238, 5.216, 12.288], [2.818, 5.676, 5.936], [5.484, 4.293, 8.42], [2.38, 3.418, 12.176], [4.62, 2.615, 6.162], [8.17, 0.663, 5.493], [8.886, 5.684, 6.958], [5.105, 8.503, 10.901], [1.129, 8.923, 12.504], [5.768, 7.084, 11.384], [1.88, 10.378, 6.408], [3.494, 8.441, 11.141], [0.326, 2.74, 10.714], [1.116, 6.105, 9.764], [4.791, 5.529, 7.625], [2.721, 4.975, 11.897], [6.194, 2.08, 11.433], [1.972, 9.331, 7.641], [1.638, 6.504, 6.686], [8.351, 3.414, 10.7], [0.924, 1.377, 12.985], [5.557, 5.464, 11.412], [9.27, 1.555, 6.358], [6.573, 7.714, 5.616], [1.182, 7.645, 10.273], [0.367, 1.914, 6.081], [4.869, 4.063, 5.43], [4.154, 1.116, 12.929], [4.868, 2.918, 7.764], [9.285, 6.987, 6.076], [3.149, 9.836, 8.633], [6.721, 4.66, 12.199], [9.59, 3.572, 8.403], [6.321, 9.27, 5.143], [5.011, 0.98, 11.534], [9.541, 9.507, 7.984], [1.791, -0.057, 10.56], [3.066, 2.214, 5.843], [2.426, 5.345, 10.346], [0.346, 6.641, 5.685], [5.841, 3.514, 19.991], [9.227, 3.878, 19.777], [10.976, 0.333, 20.19], [3.934, 0.395, 22.42], [7.36, -0.15, 20.115], [9.184, 9.486, 21.941], [5.676, 9.971, 19.013], [7.432, 7.081, 23.954], [10.812, 1.644, 18.256], [4.085, 1.144, 15.909], [1.693, 5.137, 18.16], [8.673, 9.902, 16.423], [10.933, 5.642, 22.431], [3.93, 4.268, 23.905], [9.187, 2.978, 23.528], [5.796, 7.875, 19.556], [5.685, 8.229, 23.525], [6.192, 6.581, 17.44], [2.185, 6.758, 22.139], [5.682, 1.513, 22.134], [5.684, 6.76, 22.136], [3.931, 9.519, 23.888], [5.801, 4.072, 17.985], [9.255, 9.644, 19.852], [2.076, 10.302, 14.82], [8.682, 8.145, 18.696], [6.756, 9.72, 17.132], [9.086, 5.56, 18.662], [10.932, 7.08, 23.954], [3.934, 5.642, 22.431], [3.944, -0.281, 20.102], [2.391, 4.051, 19.914], [10.374, 6.971, 16.803], [9.303, 2.8, 18.124], [7.433, 5.645, 22.428], [5.785, 8.264, 16.006], [10.937, 1.828, 23.948], [9.083, 0.175, 13.217], [9.184, 8.232, 23.526], [7.186, 5.296, 20.332], [9.189, 4.237, 21.948], [2.188, 1.512, 22.129], [2.179, 9.484, 21.941], [7.59, 2.744, 20.206], [7.436, 9.524, 23.897], [10.839, 8.318, 19.989], [5.689, 9.485, 21.942], [10.938, 4.27, 23.906], [2.093, 9.517, 19.731], [3.934, 1.825, 23.954], [5.522, 3.341, 15.609], [0.729, 2.915, 19.778], [5.679, 4.234, 21.949], [5.683, 2.978, 23.53], [11.007, 5.426, 20.351], [7.434, 4.271, 23.899], [4.195, 6.922, 18.571], [7.396, 6.726, 19.005], [10.844, 6.71, 18.756], [3.917, 5.57, 20.12], [9.182, 6.761, 22.137], [10.936, 0.393, 22.421], [7.434, 1.831, 23.95], [2.184, 8.228, 23.526], [7.434, 0.395, 22.423], [3.936, 7.078, 23.957], [10.933, 9.522, 23.896], [9.185, 1.512, 22.135], [6.529, 0.594, 14.146], [5.469, 1.448, 18.317], [2.186, 2.977, 23.527], [2.184, 4.233, 21.946], [3.922, 2.873, 20.143], [0.664, 5.223, 13.932], [4.809, 0.403, 14.375], [2.401, 7.696, 18.864], [1.103, 1.903, 16.425], [4.92, 2.587, 17.127], [8.028, 5.237, 15.954], [2.07, 0.054, 17.929], [10.486, 3.834, 13.131], [5.582, 9.938, 11.536], [4.758, 9.205, 14.627], [3.234, 3.178, 17.391], [8.551, 1.149, 15.544], [9.874, 6.352, 14.156], [9.095, 6.664, 15.686], [2.334, 0.68, 16.283], [0.44, 10.176, 13.715], [10.192, 9.368, 15.234], [2.569, 4.691, 16.711], [5.71, 6.433, 14.935], [3.952, 5.768, 16.806], [6.154, 5.101, 16.096], [1.596, 4.638, 15.304], [7.939, 8.012, 15.664], [9.609, 0.018, 18.033]]}, "run_times": ["melt and quench of 2 cells with the learned potential PET-MAD, 64 runs (169 atoms): 2,138 to 6,758 s each on 4 vCPUs (AMD EPYC, Intel Xeon).", "r²SCAN relaxation, 127 runs (169 atoms): 109 to 902 s each on 16 vCPUs (AMD EPYC, Intel Xeon).", "HSE06 single point, 4 runs (169 atoms): 449 to 876 s each on 16 vCPUs (AMD EPYC, Intel Xeon)."]}